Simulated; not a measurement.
{"formula": "NaV(SO4)2", "space_group": "C2/m", "property": "phonon spectrum", "method": {"name": "harmonic phonons by finite displacements in r²SCAN+U", "program": "The DFT code for the forces and phonopy 4.13 for the interpolation, with our own scripts for the force constants and sums", "known_error": "In our tests of r²SCAN on magnetic insulators, mostly with a U, the highest optical frequency at Γ, without any longitudinal shift, was typically 1% from the measured one and at worst 35% (17 crystals), and the entropy, which lacks the spins' part, up to 22% too low (4)."}, "notes": ["The force constants are from frozen waves at 8 distinct wavevectors, on a superlattice that is at least 9 Å across.", "Its magnetic state has less symmetry than its space group, as has any distortion that comes with it, which can split modes, and where it makes two kinds of one named point, the softer is listed.", "The LO–TO splitting is from Born charges and ε∞ found by perturbation theory with PBEsol+U, on the crystal as relaxed in PBEsol+U, with a U of 2.4 eV on V, so the longitudinal modes and the highest frequency are less sure than the rest.", "On a superlattice under 10 Å across the displacements may be off by 5% or more, since it has few of the long waves on which they rest.", "The sums over the modes are given whether or not the crystal survives to each temperature, and leave out anharmonicity, thermal expansion and the spins' part.", "An instability between the calculated wavevectors could be missed, as could a weak one to a uniform strain.", "The Debye temperature is that of a Debye spectrum with the same mean frequency, and can lie far from the usual one, which rests on the sound waves.", "The dispersion's lines are in the reciprocal axes of the conventional cell, and run from Γ up to the wave that doubles the primitive cell. A point with * is interpolated, which is least sure for the lowest branches, and can make a real mode imaginary. At ζ = 0 the longitudinal modes have their shift for that direction. On a superlattice under 10 Å across, a low mode with * can be off by half or more, as one was in our test of HfVGe. The moments make some equivalent directions unlike. Each line is only one of those, and its indices don't say which.", "Wavevectors q are in the reciprocal axes of the conventional cell.", "The remaining notes are on the crystal's structure and ground state.", "In our tests on oxides, the gap in r²SCAN with a U missed measured ones by 0.5 eV on average, and was about as often too wide as too narrow.", "r²SCAN+U can choose the wrong magnetic order, or give one to a crystal that really has none."], "caution": "The crystal's structure or ground state is in some doubt; see the notes after the results.", "values": {"has_imaginary_modes": false, "highest_frequency_cm-1": 1316, "optical_frequencies_at_gamma_cm-1": [82, 93, 131, 133, 143, 160, 171, 179, 199, 211, 226, 285, 302, 314, 428, 448, 452, 478, 482, 582, 584, 597, 611, 679, 681, 880, 961, 978, 988, 1079, 1084, 1244, 1313], "frequencies_at_zone_boundary_cm-1": {"q = (1, 0, 1/2)": [37, 88, 102, 102, 118, 140, 144, 157, 174, 181, 197, 217, 232, 266, 269, 289, 291, 371, 430, 434, 462, 504, 591, 594, 604, 609, 672, 706, 878, 968, 992, 1004, 1113, 1189, 1258, 1292], "q = (0, 0, 1/2)": [43, 49, 61, 66, 110, 113, 127, 142, 143, 168, 180, 214, 220, 226, 294, 306, 317, 445, 449, 452, 478, 482, 581, 587, 597, 610, 678, 700, 881, 960, 983, 988, 1079, 1093, 1314, 1316], "q = (1, 0, 0)": [52, 74, 75, 115, 117, 125, 134, 169, 183, 187, 192, 221, 222, 269, 269, 291, 296, 374, 428, 435, 461, 505, 589, 594, 601, 613, 678, 700, 876, 970, 999, 1001, 1112, 1197, 1254, 1291], "q = (1/2, 1/2, 0)": [74, 91, 102, 109, 131, 141, 162, 164, 184, 201, 221, 226, 232, 257, 273, 291, 308, 392, 435, 440, 498, 501, 576, 601, 604, 618, 667, 690, 952, 974, 993, 1037, 1087, 1175, 1268, 1273], "q = (1/2, 1/2, 1/2)": [74, 96, 108, 108, 140, 148, 152, 167, 191, 199, 205, 228, 230, 255, 278, 287, 309, 385, 435, 440, 497, 502, 575, 597, 605, 618, 677, 683, 954, 971, 1001, 1035, 1084, 1160, 1275, 1276]}, "dispersion_cm-1": {"(ζ, 0, 0)": {"ζ = 0": [0, 0, 0, 82, 93, 131, 133, 144, 163, 171, 179, 199, 216, 226, 285, 314, 354, 439, 448, 457, 478, 482, 582, 597, 599, 611, 679, 681, 880, 961, 988, 996, 1079, 1196, 1253, 1313], "ζ = 1/2*": [35, 50, 89, 91, 95, 122, 130, 159, 170, 181, 182, 198, 214, 240, 278, 293, 366, 382, 444, 451, 460, 499, 586, 594, 601, 612, 681, 694, 878, 966, 994, 1002, 1091, 1199, 1254, 1301], "ζ = 1": [52, 74, 75, 115, 117, 125, 134, 169, 183, 187, 192, 221, 222, 269, 269, 291, 296, 374, 428, 435, 461, 505, 589, 594, 601, 613, 678, 700, 876, 970, 999, 1001, 1112, 1197, 1254, 1291]}, "(0, ζ, 0)": {"ζ = 0": [0, 0, 0, 92, 93, 131, 133, 143, 160, 171, 179, 201, 211, 226, 302, 314, 382, 428, 448, 452, 478, 503, 582, 584, 597, 611, 679, 681, 880, 978, 988, 1079, 1084, 1132, 1244, 1313], "ζ = 1/2*": [81, 96, 106, 116, 133, 157, 165, 166, 171, 200, 209, 221, 226, 248, 278, 302, 340, 365, 437, 440, 495, 500, 578, 594, 606, 615, 677, 682, 966, 967, 993, 1058, 1080, 1160, 1265, 1277], "ζ = 1": [52, 74, 75, 115, 117, 125, 134, 169, 183, 187, 192, 221, 222, 269, 269, 291, 296, 374, 428, 435, 461, 505, 589, 594, 601, 613, 678, 700, 876, 970, 999, 1001, 1112, 1197, 1254, 1291]}, "(0, 0, ζ)": {"ζ = 0": [0, 0, 0, 82, 93, 131, 133, 143, 171, 177, 179, 199, 226, 230, 285, 305, 314, 444, 448, 452, 478, 482, 582, 586, 597, 611, 679, 697, 880, 961, 983, 988, 1079, 1092, 1312, 1313], "ζ = 1/4*": [29, 37, 44, 62, 111, 122, 128, 143, 158, 170, 179, 210, 225, 226, 290, 305, 315, 445, 448, 452, 478, 482, 582, 586, 597, 611, 679, 698, 881, 960, 983, 988, 1079, 1092, 1313, 1315], "ζ = 1/2": [43, 49, 61, 66, 110, 113, 127, 142, 143, 168, 180, 214, 220, 226, 294, 306, 317, 445, 449, 452, 478, 482, 581, 587, 597, 610, 678, 700, 881, 960, 983, 988, 1079, 1093, 1314, 1316]}}, "density_of_states": {"bin_width_cm-1": 100, "percent_of_modes": [8, 21, 14, 7, 10, 7, 10, 0, 1, 8, 5, 3, 5, 1]}, "mean_frequency_cm-1": 494, "mean_frequency_by_element_cm-1": {"Na": 145, "V": 296, "S": 683, "O": 515}, "debye_temperature_of_the_mean_frequency_K": 948, "widest_gap_cm-1": 170, "branch_groups": [{"branches": 22, "range_cm-1": [0, 505], "kinetic_energy_percent": {"O": 64, "Na": 14, "V": 13}}, {"branches": 4, "range_cm-1": [575, 620], "kinetic_energy_percent": {"O": 73, "S": 25}}, {"branches": 2, "range_cm-1": [667, 706], "kinetic_energy_percent": {"O": 76, "S": 21}}, {"branches": 6, "range_cm-1": [876, 1206], "kinetic_energy_percent": {"O": 71, "S": 28}}, {"branches": 2, "range_cm-1": [1244, 1316], "kinetic_energy_percent": {"O": 57, "S": 43}}], "zero_point_energy_meV_per_atom": 91.9, "vibrational_free_energy_meV_per_atom": {"50 K": 92, "100 K": 90, "200 K": 81, "298 K": 66, "600 K": -11, "1000 K": -165}, "vibrational_entropy_J_per_K_mol_atoms": {"50 K": 1.4, "100 K": 4.9, "200 K": 11.8, "298 K": 17.6, "600 K": 30.9, "1000 K": 42.4}, "isochoric_heat_capacity_J_per_K_mol_atoms": {"50 K": 3.0, "100 K": 7.3, "200 K": 12.8, "298 K": 16.2, "600 K": 21.4, "1000 K": 23.5}, "isochoric_specific_heat_at_298_K_J_per_g_K": 0.733, "mean_on_site_force_constant_N_per_m": {"Na": 33, "V": 329, "S": 1215, "O": 370}, "rms_displacement_along_one_axis_at_298_K_Å": {"Na": 0.166, "V": 0.094, "S": 0.095, "O": 0.123}, "rms_displacement_along_one_axis_at_0_K_Å": {"Na": 0.077, "V": 0.041, "S": 0.042, "O": 0.063}, "rms_displacement_by_axis_at_298_K_Å": {"Na": {"a": 0.145, "b": 0.214, "c": 0.123}, "V": {"a": 0.083, "b": 0.097, "c": 0.1}, "S": {"a": 0.088, "b": 0.099, "c": 0.097}, "O": {"a": 0.118, "b": 0.13, "c": 0.121}}}, "structure": {"cell": {"a": 8.081, "b": 5.177, "c": 7.074, "beta": 90.33}, "sites": [["Na", "2a", 0, 0, 0], ["V", "2c", 0, 0, 0.5], ["S", "4i", 0.3588, 0, 0.7214], ["O", "4i", 0.2427, 0, 0.5603], ["O", "4i", 0.2816, 0, 0.9041], ["O", "8j", 0.0313, 0.2667, 0.2965]], "relaxed_in": "r²SCAN+U (U = 1 eV on V)", "starting_structure": "a measured one from the Crystallography Open Database"}, "ground_state": {"method": "r²SCAN+U", "program": "dft", "energy_above_hull_meV_per_atom": 0, "magnetic_order": "antiferromagnetic", "kind_of_order_is_decided_in_this_method": false}, "notes_on_the_results": {"notes": ["The optical frequencies at Γ are without the shift of the longitudinal modes, which takes none above the highest.", "The zone's boundary is listed only where a wave doubles the cell. The softest mode there has 54% of its kinetic energy on O and 41% on Na, and moves the atoms mostly along b. Na moves furthest.", "The forces are those of its calculated antiferromagnetic order at 0 K.", "The remaining notes are on the crystal's structure and ground state.", "The magnetic order is undecided, since the lowest states are too close to rank with confidence.", "The gap depends on the order: in r²SCAN+U and on the same k-points, another state, with a net moment of 2.0 μB per formula unit, has a gap that is 0.36 eV narrower."]}, "run_times": {"this_property": ["r²SCAN+U single point, 178 runs (spin-polarised): from 20 s (24 atoms, 96 k-points) to 86 s (48 atoms, 48 k-points) on 16 vCPUs (AMD EPYC), summing to 2.5 h.", "PBEsol+U single point, 3 runs (24 atoms, spin-polarised): from 9 s (45 k-points) to 24 s (160 k-points) on 16 vCPUs (AMD EPYC), summing to 42 s.", "PBEsol+U single point, 2 runs (24 atoms, 24 k-points, spin-polarised, light settings): 16 s each on 4 vCPUs (AMD EPYC).", "PBEsol+U search for the lowest filling of the orbitals, 2 runs (24 atoms, 12 k-points, spin-polarised, light settings): 8 s to 2.5 min each on 4 vCPUs (AMD EPYC).", "PBEsol+U relaxation (24 atoms, 45 k-points, spin-polarised, 7 steps): 17 s on 16 vCPUs (AMD EPYC).", "PBEsol+U single point with band energies, 3 runs (24 atoms, 160 k-points, spin-polarised): from 24 s (bands at 30 k-points) to 34 s (bands at 146 k-points) on 16 vCPUs (AMD EPYC), summing to 83 s.", "PBEsol+U DFPT permittivity and Born charges with their ground state (24 atoms, 54 k-points, further k-points of its own for the field's response, spin-polarised): 2.3 min on 16 vCPUs (AMD EPYC).", "phonopy, phonon spectrum and thermal properties from given force constants (12 atoms): 6 s on 4 vCPUs (AMD EPYC).", "phonopy, phonon density of states from given force constants (12 atoms): 3 s on 4 vCPUs (AMD EPYC).", "phonopy, phonon dispersion from given force constants (12 atoms): 2 s on 4 vCPUs (AMD EPYC).", "Together these used 42 vCPU-hours."]}}